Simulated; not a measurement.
{"formula": "Mg2NiIr3Si4", "space_group": "P-4m2", "property": "Mössbauer parameters", "of": {"nucleus": "193Ir"}, "method": {"name": "r²SCAN", "program": "dft", "known_error": "These runs use's own PAW data, which differ from the ground state's."}, "notes": ["Spin–orbit coupling is left out, which can move the gradients at and beside Ir. In our tests it moved some heavy elements' by next to nothing, and Bi's in Bi₂Se₃ by over half."], "values": {"sites": {"Ir1": {"isomer_shift_mm_per_s": 0.64, "quadrupole_splitting_mm_per_s": 2.01, "Vzz_1e21_V_per_m2": 13.1, "asymmetry": 0, "Vzz_axis": "along c"}, "Ir2": {"isomer_shift_mm_per_s": 1.48, "quadrupole_splitting_mm_per_s": -3.63, "Vzz_1e21_V_per_m2": -23.4, "asymmetry": 0.18, "Vzz_axis": "along c (towards a neighbouring Si)"}}, "mean_isomer_shift_mm_per_s": 1.2}, "structure": {"cell": {"a": 3.813, "c": 10.405}, "sites": [["Mg", "2g", 0, 0.5, 0.2417], ["Ni", "1a", 0, 0, 0], ["Ir", "1b", 0.5, 0.5, 0], ["Ir", "2g", 0, 0.5, 0.6398], ["Si", "1c", 0.5, 0.5, 0.5], ["Si", "1d", 0, 0, 0.5], ["Si", "2g", 0, 0.5, 0.8683]], "relaxed_in": "r²SCAN", "starting_structure": "a calculated one from the Alexandria database"}, "ground_state": {"method": "r²SCAN", "program": "dft", "energy_above_hull_meV_per_atom": 54, "magnetic_order": "none"}, "notes_on_the_results": {"notes": ["The parameters are for atoms at rest. Velocities are for the γ ray of 73 keV. The splitting has the sign of eQVzz, for the ground level's tabulated quadrupole moment Q of +751 mb (Stone, IAEA, INDC(NDS)-0833, 2021). A site's number counts its element's sites in the structure's order.", "By Löwdin's projections in the DFT code, Ir1's d orbitals hold 8.23 electrons, and dxy + dx²−y² − (dxz + dyz)/2 − dz² is −0.10, with z along the axis of Vzz; Ir2's d orbitals hold 8.28 electrons, and dxy + dx²−y² − (dxz + dyz)/2 − dz² is +0.13, with z along the axis of Vzz. These counts move charge from anions to cations, so they compare only between sites with like neighbours, and to about 0.03 electron. A positive imbalance makes Vzz more positive, but uneven p orbitals, which aren't counted, often outweigh it.", "The isomer shift is against Ir metal, from the density at the nucleus by a straight line that is fitted to the measured shifts of 7 sites. So few sites make the known error itself unsure, and five of them are complex ions, which we calculated in salts of our own choice."]}, "run_times": {"this_property": ["r²SCAN single point with electric field gradients (10 atoms, 2,560 k-points): 67 s on 4 vCPUs (Intel Xeon).", "r²SCAN single point with electric field gradients on a coarser k-mesh as a check (10 atoms, 1,200 k-points): 27 s on 4 vCPUs (Intel Xeon).", "r²SCAN single point (10 atoms, 588 k-points): 42 s on 4 vCPUs (AMD EPYC).", "Together these used 9.1 vCPU-minutes."]}}